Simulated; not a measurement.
{"subject": "A step of wet etching: the Si–O bond of Si(OH)₂F–OSiH₃, attacked in water by two HF, with 3 further water molecules", "context": "The cluster is a free molecule that stands for one site of SiO₂, with no lattice to hold it. The etchant is met in concentrated HF. Clusters and etchants are crossed systematically, so this needn't be a workable etch, and one step's rate isn't a film's etch rate.", "cluster_smiles": "O[Si:1](O)(F)[O:2][SiH3]", "etchant_smiles": "[FH:3].F", "numbered_atoms": "1 is the centre, 2 leaves it, and 3 or an atom like it attacks. Protons on N, O, S and halogens are free to move, so the names are of the starting forms.", "total_charge": 0, "method": {"search": "A learned potential (OrbMol-v2), with a correction for the solvent that we fitted to DFT, searched at random for the complexes, intermediates and saddles, with protons passing directly or by way of the other molecules. It kept only paths on which the named etchant breaks the named bond, though a water may bind the centre too, and which leave the cluster's other bonds whole. So an attack by another of the molecules, on another bond or on a capping group may be faster. Most of that search ran on a quicker network that we taught to copy the potential, which then refined the lowest. All structures are closed shells, so no path by way of radicals, or of the solid's own electrons and holes, was searched.", "structures_and_vibrations": "B3LYP-D4 in PySCF, in a C-PCM continuum of water with SMD's radii (but at least 2 Å for metals), then converged the lowest candidates, followed each saddle downhill to both its ends by relaxations in short steps, and gave the vibrations, by differences of its forces. Its basis is def2-SVP on H to F, and def2-TZVP on heavier atoms without the main groups' f functions, with diffuse functions on N, chalcogens and halogens. Every structure, vibration and energy here is from DFT or beyond. ", "energies": "Final energies are single points by PySCF, in the def2-TZVPD basis with density fitting, in SMD's continuum of water at 25 °C, with SMD18's radii for Br and I and at least 2 Å for each metal. Elements past Kr have def2's scalar-relativistic core potentials, and there is no other relativity, no spin–orbit coupling and no counterpoise correction. The second continuum is C-PCM, with 1.2 times the van der Waals radii (1.32 Å for H, and at least 2.4 Å for metals) and no surface tensions. The values in a vacuum are on the same structures. There most ions with two or more negative charges don't bind their last electrons, which only the basis holds in. CCSD(T) is a composite estimate of its basis limit in a vacuum, with ωB97M-V's solvation energy added: Hartree–Fock in quadruple zeta, MP2's correlation extrapolated from triple and quadruple zeta (both by PySCF), and Psi4's DLPNO-CCSD(T) less its local MP2 in triple zeta, with its normal cut-offs, but for a tight one on pairs and looser ones on triples. The bases are jun-cc-pV(n+d)Z for H, B to F and Al to Cl, cc-pwCVnZ for the d block, and aug-cc-pwCVnZ less its highest diffuse shell for the heavier p block, with core potentials from Cu on. The d block's outer cores and the heavier p block's d shells are correlated, and other cores are frozen. On 14 small reactions of ours, the local approximation was 0.014 eV (0.6% of their mean size) from canonical CCSD(T) on average, and at most 0.04 eV (3%), and bound every complex a little too weakly.", "charges_and_bond_orders": "Charges, Wiberg's bond orders (both in intrinsic atomic orbitals) and frontier levels are ωB97M-V's in SMD. Atoms are numbered by their lines in that point's own structure, and angles are in degrees.", "free_energies": "A free energy adds to each method's energy the zero-point and thermal terms of a rigid rotor and harmonic oscillator, with Grimme's free-rotor entropy for soft modes, at 1 mol/L. Each state is the lowest arrangement that was found for it, with no symmetry number or entropy of conformers, so values are for one bond. Changes of conformer and of hydrogen bonds, the moves of protons away from an intermediate's centre or within the reactants' and products' complexes, and a metal's uptake of water are all taken to be fast.", "barriers_and_rates": "The barrier is the largest rise in free energy along the path, from the separate reactants, their complex, or any intermediate that is reached before that rise's top. B3LYP-D4, with estimated thermal terms, judges which minima off the path are so reached. But where such a minimum seemed deep enough to raise the barrier, and its way in lay within about 30 kJ/mol of that top, ωB97M-V at 25 °C settles it for all methods. Every method's barrier is along the path that is lowest by ωB97M-V, which needn't be its own lowest. Rates are Eyring's, with no tunnelling or recrossing. The continuum is that of pure water at 25 °C at every temperature, which is a rough stand-in for a hot or concentrated bath, and its own entropy is counted in the energy. Bringing molecules together costs a gas's entropy here, so a barrier from the separate reactants probably grows too fast with temperature, by roughly 15 kJ/mol in 100 K, and these rates give no reliable activation energy."}, "known_errors": "These calculations missed their check against measurements, in every method. On 31 measured rates of molecules in water, ωB97M-V's barriers are 13 kJ/mol (17%) off on average, which is over a hundredfold in rate. It orders 49 of 53 clearly different pairs of molecules' rates rightly, but its differences are about as far off as the measured ones are large. Against 19 etch rates of Si, Ge and their compounds, each taken as one site's barrier, it's 27 kJ/mol (30%) off, and orders only 16 of 21 clear pairs rightly, so it doesn't predict selectivities. Its 22 activation energies are 30 kJ/mol (51%) too low on average. No molecule tested an oxidation, fluoride's attack on Si, or any bond of Si or Ge but Si–O, and nothing tested HfO₂, ZrO₂, a low-k film or any III–V compound but AlN. For Si–O bonds, ωB97M-V's barriers are 13 kJ/mol (19%) too high on average for four methylsiloxanes with H₃O⁺ and OH⁻, but 30 (30%) too low against six etch rates of silica. In our own tests, three new searches in place of the one, with an earlier and less thorough way of following them up, moved 102 barriers by 4 kJ/mol (6%) on average, 13 of them by over 10, and by at most 26. Converging and vibrating the structures again in a triple-zeta basis on every atom moved 21 smaller cases' barriers by 1.2 kJ/mol (1.4%) on average, and by at most 4. The forces leave out the grid's response. Adding it, on a finer grid, moved 34 structures' free energies by 0.3 kJ/mol on average (0.4% of a typical barrier), and by at most 3.", "separate_reactants": {"about": "The zero of every level is the cluster alone at 1 mol/L, and the etchant together with its waters at 1 mol/L, each in the continuum. That leaves out the coming together of HF and HF from a dilute bath, whose free energy is +4 kJ/mol by ωB97M-V at 1 mol/L, from three waters round each.", "cluster": {"centre": "Si2", "centre's_charge": 2.03, "centre's_neighbours": [{"atoms": "Si2–O5", "group": "O(Si), which leaves", "length_ang": 1.601, "bond_order": 0.75, "charge": -1.02, "hydrogen_bonds_accepted": 0}, {"atoms": "Si2–O1", "group": "OH", "length_ang": 1.622, "bond_order": 0.77, "charge": -0.91, "hydrogen_bonds_accepted": 0, "angle_from_the_leaving_atom": 113}, {"atoms": "Si2–O3", "group": "OH", "length_ang": 1.62, "bond_order": 0.77, "charge": -0.91, "hydrogen_bonds_accepted": 0, "angle_from_the_leaving_atom": 109}, {"atoms": "Si2–F4", "group": "F", "length_ang": 1.611, "bond_order": 0.62, "charge": -0.59, "hydrogen_bonds_accepted": 0, "angle_from_the_leaving_atom": 107}], "highest_filled_eV": -11.373, "lowest_empty_eV": 0.613, "imaginary_modes_counted_as_real_per_cm": ["38i"]}, "etchant_with_its_waters": {"molecules": "2 HF + 3 H₂O", "highest_filled_eV": -11.835}}, "mechanism": "associative: the centre takes a new group, and the bond breaks afterwards", "lowest_path_found": [{"point": "the reactants' complex", "molecules": "Si₂H₅O₃F + 2 HF + 3 H₂O", "free_energy_at_25_C_kJ_per_mol": {"ωB97M-V": 19.4, "PBE0-D3(BJ)": 13.2, "r²SCAN-D4": 12.6, "LC-ωPBE-D3(BJ)": 19.3, "CCSD(T)": 22.0, "ωB97M-V in C-PCM": 22.9}, "energy_without_thermal_terms_by_ωB97M-V_kJ_per_mol": -40.2, "centre": "Si2", "centre's_charge": 2.01, "centre's_neighbours": [{"atoms": "Si2–O5", "group": "O(Si), which leaves", "length_ang": 1.608, "bond_order": 0.74, "charge": -1.02, "hydrogen_bonds_accepted": 0}, {"atoms": "Si2–O1", "group": "OH", "length_ang": 1.615, "bond_order": 0.8, "charge": -0.93, "hydrogen_bonds_accepted": 0, "angle_from_the_leaving_atom": 115}, {"atoms": "Si2–O3", "group": "OH", "length_ang": 1.626, "bond_order": 0.75, "charge": -0.9, "hydrogen_bonds_accepted": 1, "angle_from_the_leaving_atom": 108}, {"atoms": "Si2–F4", "group": "F", "length_ang": 1.607, "bond_order": 0.62, "charge": -0.59, "hydrogen_bonds_accepted": 0, "angle_from_the_leaving_atom": 106}], "imaginary_modes_counted_as_real_per_cm": ["12i"]}, {"point": "saddle 1", "what": "Between the two ends of its descents, Si2–F8 forms, H17 moves from F7 to O11, H18 moves from F8 to O10, H22 moves from O10 to F7 and H23 moves from O11 to O3.", "unstable_mode_per_cm": "225i", "that_mode_mostly_changes": ["Si2–F8", "F8–H18", "O10–H18"], "free_energy_at_25_C_kJ_per_mol": {"ωB97M-V": 44.7, "PBE0-D3(BJ)": 47.7, "r²SCAN-D4": 37.0, "LC-ωPBE-D3(BJ)": 47.5, "CCSD(T)": 55.7, "ωB97M-V in C-PCM": 56.5}, "energy_without_thermal_terms_by_ωB97M-V_kJ_per_mol": -13.6, "centre": "Si2", "centre's_charge": 1.96, "centre's_neighbours": [{"atoms": "Si2–O5", "group": "O(Si), which leaves", "length_ang": 1.63, "bond_order": 0.72, "charge": -1.02, "hydrogen_bonds_accepted": 0}, {"atoms": "Si2–O1", "group": "OH", "length_ang": 1.642, "bond_order": 0.75, "charge": -0.91, "hydrogen_bonds_accepted": 0, "angle_from_the_leaving_atom": 119}, {"atoms": "Si2–O3", "group": "OH", "length_ang": 1.646, "bond_order": 0.72, "charge": -0.89, "hydrogen_bonds_accepted": 1, "angle_from_the_leaving_atom": 116}, {"atoms": "Si2–F4", "group": "F", "length_ang": 1.646, "bond_order": 0.56, "charge": -0.62, "hydrogen_bonds_accepted": 0, "angle_from_the_leaving_atom": 99}, {"atoms": "Si2–F8", "group": "F", "length_ang": 2.169, "bond_order": 0.21, "charge": -0.58, "hydrogen_bonds_accepted": 1, "angle_from_the_leaving_atom": 83}], "other_changing_bonds": [{"atoms": "F7–H17", "length_ang": 1.087, "bond_order": 0.46}, {"atoms": "F8–H18", "length_ang": 1.22, "bond_order": 0.33}, {"atoms": "O10–H18", "length_ang": 1.135, "bond_order": 0.49}, {"atoms": "O11–H17", "length_ang": 1.275, "bond_order": 0.36}], "other_imaginary_modes_counted_as_real_per_cm": ["35i", "12i"]}, {"point": "intermediate 1", "what": "an adduct", "molecules": "Si₂H₆O₃F₂ + HF + 3 H₂O", "free_energy_at_25_C_kJ_per_mol": {"ωB97M-V": 16.7, "PBE0-D3(BJ)": 21.4, "r²SCAN-D4": 13.9, "LC-ωPBE-D3(BJ)": 21.9, "CCSD(T)": 19.7, "ωB97M-V in C-PCM": 20.2}, "energy_without_thermal_terms_by_ωB97M-V_kJ_per_mol": -56.3, "centre": "Si2", "centre's_charge": 1.98, "centre's_neighbours": [{"atoms": "Si2–O5", "group": "O(Si), which leaves", "length_ang": 1.642, "bond_order": 0.7, "charge": -1.03, "hydrogen_bonds_accepted": 0}, {"atoms": "Si2–O1", "group": "OH", "length_ang": 1.666, "bond_order": 0.7, "charge": -0.88, "hydrogen_bonds_accepted": 1, "angle_from_the_leaving_atom": 121}, {"atoms": "Si2–O3", "group": "OH₂", "length_ang": 1.854, "bond_order": 0.43, "charge": -0.71, "hydrogen_bonds_accepted": 0, "angle_from_the_leaving_atom": 87}, {"atoms": "Si2–F4", "group": "F", "length_ang": 1.631, "bond_order": 0.6, "charge": -0.6, "hydrogen_bonds_accepted": 0, "angle_from_the_leaving_atom": 120}, {"atoms": "Si2–F8", "group": "F", "length_ang": 1.692, "bond_order": 0.53, "charge": -0.63, "hydrogen_bonds_accepted": 0, "angle_from_the_leaving_atom": 94}]}, {"point": "saddle 2", "what": "Between the two ends of its descents, H12 moves from O1 to F7 and H20 moves from O10 to O9.", "unstable_mode_per_cm": "338i", "that_mode_mostly_changes": ["O9–H20", "O10–H20"], "free_energy_at_25_C_kJ_per_mol": {"ωB97M-V": 21.6, "PBE0-D3(BJ)": 22.8, "r²SCAN-D4": 9.9, "LC-ωPBE-D3(BJ)": 22.2, "CCSD(T)": 30.8, "ωB97M-V in C-PCM": 30.0}, "energy_without_thermal_terms_by_ωB97M-V_kJ_per_mol": -36.2, "centre": "Si2", "centre's_charge": 1.97, "centre's_neighbours": [{"atoms": "Si2–O5", "group": "O(Si), which leaves", "length_ang": 1.659, "bond_order": 0.69, "charge": -1.02, "hydrogen_bonds_accepted": 0}, {"atoms": "Si2–O1", "group": "OH", "length_ang": 1.7, "bond_order": 0.62, "charge": -0.8, "hydrogen_bonds_accepted": 1, "angle_from_the_leaving_atom": 119}, {"atoms": "Si2–O3", "group": "OH", "length_ang": 1.685, "bond_order": 0.67, "charge": -0.86, "hydrogen_bonds_accepted": 1, "angle_from_the_leaving_atom": 121}, {"atoms": "Si2–F4", "group": "F", "length_ang": 1.722, "bond_order": 0.48, "charge": -0.65, "hydrogen_bonds_accepted": 0, "angle_from_the_leaving_atom": 92}, {"atoms": "Si2–F8", "group": "F", "length_ang": 1.688, "bond_order": 0.5, "charge": -0.65, "hydrogen_bonds_accepted": 0, "angle_from_the_leaving_atom": 92}], "other_changing_bonds": [{"atoms": "O1–H12", "length_ang": 1.236, "bond_order": 0.38}, {"atoms": "F7–H12", "length_ang": 1.111, "bond_order": 0.43}, {"atoms": "O9–H20", "length_ang": 1.263, "bond_order": 0.37}, {"atoms": "O10–H20", "length_ang": 1.161, "bond_order": 0.47}]}, {"point": "intermediate 2", "what": "an adduct", "molecules": "Si₂H₅O₃F₂⁻ + HF + H₃O⁺ + 2 H₂O", "free_energy_at_25_C_kJ_per_mol": {"ωB97M-V": 19.9, "PBE0-D3(BJ)": 23.3, "r²SCAN-D4": 13.9, "LC-ωPBE-D3(BJ)": 24.8, "CCSD(T)": 25.5, "ωB97M-V in C-PCM": 27.2}, "energy_without_thermal_terms_by_ωB97M-V_kJ_per_mol": -55.6, "centre": "Si2", "centre's_charge": 1.97, "centre's_neighbours": [{"atoms": "Si2–O5", "group": "O(Si), which leaves", "length_ang": 1.655, "bond_order": 0.69, "charge": -1.02, "hydrogen_bonds_accepted": 0}, {"atoms": "Si2–O1", "group": "OH", "length_ang": 1.698, "bond_order": 0.63, "charge": -0.83, "hydrogen_bonds_accepted": 1, "angle_from_the_leaving_atom": 120}, {"atoms": "Si2–O3", "group": "OH", "length_ang": 1.686, "bond_order": 0.66, "charge": -0.85, "hydrogen_bonds_accepted": 1, "angle_from_the_leaving_atom": 120}, {"atoms": "Si2–F4", "group": "F", "length_ang": 1.701, "bond_order": 0.51, "charge": -0.65, "hydrogen_bonds_accepted": 0, "angle_from_the_leaving_atom": 92}, {"atoms": "Si2–F7", "group": "F", "length_ang": 1.721, "bond_order": 0.46, "charge": -0.62, "hydrogen_bonds_accepted": 1, "angle_from_the_leaving_atom": 92}]}, {"point": "saddle 3", "what": "Between the two ends of its descents, Si2–O5 breaks and H24 moves from F7 to O5.", "unstable_mode_per_cm": "149i", "that_mode_mostly_changes": ["Si2–O5"], "free_energy_at_25_C_kJ_per_mol": {"ωB97M-V": 46.9, "PBE0-D3(BJ)": 48.7, "r²SCAN-D4": 40.0, "LC-ωPBE-D3(BJ)": 52.2, "CCSD(T)": 53.6, "ωB97M-V in C-PCM": 52.6}, "energy_without_thermal_terms_by_ωB97M-V_kJ_per_mol": -25.9, "centre": "Si2", "centre's_charge": 2.01, "centre's_neighbours": [{"atoms": "Si2–O5", "group": "OH(Si), which leaves", "length_ang": 2.244, "bond_order": 0.22, "charge": -0.9, "hydrogen_bonds_accepted": 0}, {"atoms": "Si2–O1", "group": "OH", "length_ang": 1.636, "bond_order": 0.75, "charge": -0.88, "hydrogen_bonds_accepted": 1, "angle_from_the_leaving_atom": 83}, {"atoms": "Si2–O3", "group": "OH", "length_ang": 1.637, "bond_order": 0.74, "charge": -0.88, "hydrogen_bonds_accepted": 1, "angle_from_the_leaving_atom": 83}, {"atoms": "Si2–F4", "group": "F", "length_ang": 1.61, "bond_order": 0.62, "charge": -0.57, "hydrogen_bonds_accepted": 0, "angle_from_the_leaving_atom": 81}, {"atoms": "Si2–F8", "group": "F", "length_ang": 1.626, "bond_order": 0.59, "charge": -0.61, "hydrogen_bonds_accepted": 0, "angle_from_the_leaving_atom": 180}], "other_changing_bonds": [{"atoms": "O5–H24", "length_ang": 1.037, "bond_order": 0.63}, {"atoms": "F7–H24", "length_ang": 1.418, "bond_order": 0.2}]}, {"point": "the products' complex", "molecules": "SiH₂O₂F₃⁻ + SiH₄O + H₃O⁺ + 2 H₂O", "free_energy_at_25_C_kJ_per_mol": {"ωB97M-V": 4.0, "PBE0-D3(BJ)": 7.3, "r²SCAN-D4": -2.5, "LC-ωPBE-D3(BJ)": 10.7, "CCSD(T)": 7.1, "ωB97M-V in C-PCM": 12.5}, "energy_without_thermal_terms_by_ωB97M-V_kJ_per_mol": -72.8, "centre": "Si2", "centre's_charge": 2.01, "centre's_neighbours": [{"atoms": "Si2–O5", "group": "OH(Si), which leaves", "length_ang": 3.782, "bond_order": 0, "charge": -0.9, "hydrogen_bonds_accepted": 1}, {"atoms": "Si2–O1", "group": "OH", "length_ang": 1.682, "bond_order": 0.66, "charge": -0.86, "hydrogen_bonds_accepted": 1}, {"atoms": "Si2–O3", "group": "OH", "length_ang": 1.675, "bond_order": 0.68, "charge": -0.87, "hydrogen_bonds_accepted": 1}, {"atoms": "Si2–F4", "group": "F", "length_ang": 1.637, "bond_order": 0.6, "charge": -0.6, "hydrogen_bonds_accepted": 0}, {"atoms": "Si2–F7", "group": "F", "length_ang": 1.702, "bond_order": 0.49, "charge": -0.62, "hydrogen_bonds_accepted": 1}, {"atoms": "Si2–F8", "group": "F", "length_ang": 1.702, "bond_order": 0.51, "charge": -0.65, "hydrogen_bonds_accepted": 0}]}], "barrier": {"at_25_C_kJ_per_mol": {"ωB97M-V": 46.9, "PBE0-D3(BJ)": 48.7, "r²SCAN-D4": 40.0, "LC-ωPBE-D3(BJ)": 52.2, "CCSD(T)": 55.7, "ωB97M-V in C-PCM": 56.5}, "range_over_the_methods_kJ_per_mol": 16.5, "that_range_as_percent_of_ωB97M-V's_barrier": 35, "by_ωB97M-V_it_runs": "from the separate reactants to saddle 3", "its_parts_by_ωB97M-V_kJ_per_mol": {"energy_in_a_vacuum": -28.5, "the_continuum": 2.5, "zero_point_energy": 14.4, "thermal_enthalpy": -3.3, "minus_T_times_entropy": 61.8}, "the_same_rise_by_the_structures'_B3LYP-D4_kJ_per_mol": 54.2}, "rates": [{"celsius": 25, "barrier_by_ωB97M-V_kJ_per_mol": 46.9, "log10_of_the_rate_per_second_with_1_mol_per_L_of_etchant_with_its_parts_together": {"ωB97M-V": 4.6, "PBE0-D3(BJ)": 4.3, "r²SCAN-D4": 5.8, "LC-ωPBE-D3(BJ)": 3.6, "CCSD(T)": 3.0, "ωB97M-V in C-PCM": 2.9}}, {"celsius": 80, "barrier_by_ωB97M-V_kJ_per_mol": 58.4, "log10_of_the_rate_per_second_with_1_mol_per_L_of_etchant_with_its_parts_together": {"ωB97M-V": 4.2, "PBE0-D3(BJ)": 4.0, "r²SCAN-D4": 5.3, "LC-ωPBE-D3(BJ)": 3.4, "CCSD(T)": 3.1, "ωB97M-V in C-PCM": 2.9}}], "another_path": {"mechanism": "associative: the centre takes a new group, and the bond breaks afterwards", "points": ["the reactants' complex", "saddle 1", "intermediate 1", "saddle 2", "intermediate 2", {"point": "saddle 4", "what": "Between the two ends of its descents, H21 moves from O10 to O5, H22 moves from F8 to O10 and H24 moves from O11 to F8.", "unstable_mode_per_cm": "560i", "that_mode_mostly_changes": ["O5–H21", "O10–H21"], "free_energy_at_25_C_kJ_per_mol": {"ωB97M-V": 39.1, "PBE0-D3(BJ)": 39.3, "r²SCAN-D4": 27.5, "LC-ωPBE-D3(BJ)": 40.3, "CCSD(T)": 48.1, "ωB97M-V in C-PCM": 46.5}, "energy_without_thermal_terms_by_ωB97M-V_kJ_per_mol": -26.3, "centre": "Si2", "centre's_charge": 1.96, "centre's_neighbours": [{"atoms": "Si2–O5", "group": "OH(Si), which leaves", "length_ang": 1.83, "bond_order": 0.45, "charge": -0.91, "hydrogen_bonds_accepted": 0}, {"atoms": "Si2–O1", "group": "OH", "length_ang": 1.671, "bond_order": 0.69, "charge": -0.88, "hydrogen_bonds_accepted": 1, "angle_from_the_leaving_atom": 91}, {"atoms": "Si2–O3", "group": "OH", "length_ang": 1.652, "bond_order": 0.73, "charge": -0.9, "hydrogen_bonds_accepted": 0, "angle_from_the_leaving_atom": 88}, {"atoms": "Si2–F4", "group": "F", "length_ang": 1.635, "bond_order": 0.59, "charge": -0.6, "hydrogen_bonds_accepted": 0, "angle_from_the_leaving_atom": 88}, {"atoms": "Si2–F7", "group": "F", "length_ang": 1.704, "bond_order": 0.51, "charge": -0.61, "hydrogen_bonds_accepted": 1, "angle_from_the_leaving_atom": 178}], "other_changing_bonds": [{"atoms": "O5–H21", "length_ang": 1.199, "bond_order": 0.42}, {"atoms": "F8–H22", "length_ang": 1.56, "bond_order": 0.14}, {"atoms": "F8–H24", "length_ang": 1.13, "bond_order": 0.42}, {"atoms": "O10–H21", "length_ang": 1.221, "bond_order": 0.41}, {"atoms": "O11–H24", "length_ang": 1.223, "bond_order": 0.41}]}, {"point": "intermediate 3", "what": "an adduct", "molecules": "Si₂H₆O₃F₂ + HF + 3 H₂O", "free_energy_at_25_C_kJ_per_mol": {"ωB97M-V": 36.0, "PBE0-D3(BJ)": 42.0, "r²SCAN-D4": 34.7, "LC-ωPBE-D3(BJ)": 39.9, "CCSD(T)": 39.3, "ωB97M-V in C-PCM": 36.7}, "energy_without_thermal_terms_by_ωB97M-V_kJ_per_mol": -30.7, "centre": "Si2", "centre's_charge": 1.98, "centre's_neighbours": [{"atoms": "Si2–O5", "group": "OH(Si), which leaves", "length_ang": 1.895, "bond_order": 0.38, "charge": -0.85, "hydrogen_bonds_accepted": 0}, {"atoms": "Si2–O1", "group": "OH", "length_ang": 1.65, "bond_order": 0.72, "charge": -0.89, "hydrogen_bonds_accepted": 1, "angle_from_the_leaving_atom": 87}, {"atoms": "Si2–O3", "group": "OH", "length_ang": 1.654, "bond_order": 0.72, "charge": -0.9, "hydrogen_bonds_accepted": 0, "angle_from_the_leaving_atom": 84}, {"atoms": "Si2–F4", "group": "F", "length_ang": 1.68, "bond_order": 0.54, "charge": -0.63, "hydrogen_bonds_accepted": 0, "angle_from_the_leaving_atom": 177}, {"atoms": "Si2–F8", "group": "F", "length_ang": 1.63, "bond_order": 0.6, "charge": -0.6, "hydrogen_bonds_accepted": 0, "angle_from_the_leaving_atom": 86}]}, {"point": "saddle 5", "what": "Between the two ends of its descents, Si2–O5 breaks.", "unstable_mode_per_cm": "153i", "that_mode_mostly_changes": ["Si2–O5"], "free_energy_at_25_C_kJ_per_mol": {"ωB97M-V": 48.4, "PBE0-D3(BJ)": 51.6, "r²SCAN-D4": 41.1, "LC-ωPBE-D3(BJ)": 55.1, "CCSD(T)": 56.4, "ωB97M-V in C-PCM": 55.7}, "energy_without_thermal_terms_by_ωB97M-V_kJ_per_mol": -29.4, "centre": "Si2", "centre's_charge": 2.01, "centre's_neighbours": [{"atoms": "Si2–O5", "group": "OH(Si), which leaves", "length_ang": 2.244, "bond_order": 0.22, "charge": -0.88, "hydrogen_bonds_accepted": 0}, {"atoms": "Si2–O1", "group": "OH", "length_ang": 1.646, "bond_order": 0.72, "charge": -0.88, "hydrogen_bonds_accepted": 1, "angle_from_the_leaving_atom": 81}, {"atoms": "Si2–O3", "group": "OH", "length_ang": 1.624, "bond_order": 0.78, "charge": -0.9, "hydrogen_bonds_accepted": 1, "angle_from_the_leaving_atom": 84}, {"atoms": "Si2–F4", "group": "F", "length_ang": 1.608, "bond_order": 0.62, "charge": -0.58, "hydrogen_bonds_accepted": 0, "angle_from_the_leaving_atom": 81}, {"atoms": "Si2–F8", "group": "F", "length_ang": 1.638, "bond_order": 0.58, "charge": -0.61, "hydrogen_bonds_accepted": 0, "angle_from_the_leaving_atom": 178}]}, "the products' complex"], "barrier_at_25_C_kJ_per_mol": {"ωB97M-V": 48.4, "PBE0-D3(BJ)": 51.6, "r²SCAN-D4": 41.1, "LC-ωPBE-D3(BJ)": 55.1, "CCSD(T)": 56.4, "ωB97M-V in C-PCM": 56.5}}, "a_third_path": {"mechanism": "associative: the centre takes a new group, and the bond breaks afterwards", "points": ["the reactants' complex", {"point": "saddle 6", "what": "Between the two ends of its descents, Si2–F8 forms and H18 moves from F8 to O10.", "unstable_mode_per_cm": "206i", "that_mode_mostly_changes": ["Si2–F8", "F8–H18"], "free_energy_at_25_C_kJ_per_mol": {"ωB97M-V": 49.9, "PBE0-D3(BJ)": 53.7, "r²SCAN-D4": 43.3, "LC-ωPBE-D3(BJ)": 55.3, "CCSD(T)": 59.3, "ωB97M-V in C-PCM": 58.6}, "energy_without_thermal_terms_by_ωB97M-V_kJ_per_mol": -19.7, "centre": "Si2", "centre's_charge": 1.98, "centre's_neighbours": [{"atoms": "Si2–O5", "group": "O(Si), which leaves", "length_ang": 1.617, "bond_order": 0.74, "charge": -1.01, "hydrogen_bonds_accepted": 0}, {"atoms": "Si2–O1", "group": "OH", "length_ang": 1.631, "bond_order": 0.77, "charge": -0.91, "hydrogen_bonds_accepted": 0, "angle_from_the_leaving_atom": 119}, {"atoms": "Si2–O3", "group": "OH", "length_ang": 1.662, "bond_order": 0.68, "charge": -0.86, "hydrogen_bonds_accepted": 2, "angle_from_the_leaving_atom": 115}, {"atoms": "Si2–F4", "group": "F", "length_ang": 1.632, "bond_order": 0.58, "charge": -0.61, "hydrogen_bonds_accepted": 0, "angle_from_the_leaving_atom": 101}, {"atoms": "Si2–F8", "group": "F", "length_ang": 2.311, "bond_order": 0.16, "charge": -0.62, "hydrogen_bonds_accepted": 1, "angle_from_the_leaving_atom": 82}], "other_changing_bonds": [{"atoms": "F8–H18", "length_ang": 1.255, "bond_order": 0.31}, {"atoms": "O10–H18", "length_ang": 1.113, "bond_order": 0.52}]}, "intermediate 2", "saddle 3", "the products' complex"], "barrier_at_25_C_kJ_per_mol": {"ωB97M-V": 49.9, "PBE0-D3(BJ)": 53.7, "r²SCAN-D4": 43.3, "LC-ωPBE-D3(BJ)": 55.3, "CCSD(T)": 59.3, "ωB97M-V in C-PCM": 58.6}}, "net_reaction": {"about": "That bond's reaction with the neutral reagent, between separate molecules in the continuum with no explicit water, each at 1 mol/L but for water, which is pure. Against eight measured equilibria, ωB97M-V's net reactions are 28 kJ/mol (109%) too favourable for the four in which HF replaces a borate's OH, and 6 (47%) off on average for the rest. Against the NBS tables (Wagman et al., J. Phys. Chem. Ref. Data 11, Suppl. 2, 1982), ωB97M-V in SMD hydrates a lone HF 14 kJ/mol (43%) too weakly, and a water 4 kJ/mol (16%) too strongly, which by itself makes the side with HF too high.", "smiles": "F + O[Si](O)(F)O[SiH3] >> O[SiH3] + O[Si](O)(F)F", "free_energy_at_25_C_kJ_per_mol": {"ωB97M-V": -25.3, "PBE0-D3(BJ)": -23.9, "r²SCAN-D4": -28.9, "LC-ωPBE-D3(BJ)": -22.0, "CCSD(T)": -24.2, "ωB97M-V in C-PCM": -21.9}, "energy_without_thermal_terms_by_ωB97M-V_kJ_per_mol": -19.7}, "other_saddles_or_held_points": {"about": "These are the structures' own B3LYP-D4 energies, with no thermal terms, above the reactants' complex. None is on the paths above.", "list": [{"between": ["an adduct", "an adduct"], "is_a_saddle": true, "energy_kJ_per_mol": 18.3, "changing_bonds_ang": ["O–H 1.19", "O–H 1.23"]}, {"between": ["an adduct", "an adduct"], "is_a_saddle": true, "energy_kJ_per_mol": 23.3, "changing_bonds_ang": ["O–H 1.23", "O–H 1.19"]}, {"between": ["an adduct", "an adduct"], "is_a_saddle": true, "energy_kJ_per_mol": 26.2, "changing_bonds_ang": ["O–H 1.57", "O–H 1.50", "O–H 1.28", "O–H 1.15", "O–H 1.04"]}, {"between": ["the products' complex", "an adduct"], "is_a_saddle": true, "energy_kJ_per_mol": 30.8, "changing_bonds_ang": ["Si–O 2.90"]}, {"between": ["intermediate 2", "an adduct"], "is_a_saddle": true, "energy_kJ_per_mol": 57.6, "changing_bonds_ang": ["Si–F 2.25", "F–H 1.10", "O–H 1.26", "O–H 1.56"]}]}, "starts_in_the_search": 9459, "series": ["Si–OSiH₃, with OH or F on the centre, in which what changes is the number of F groups on the centre", "Si(OH)₂F–OSiH₃ with each etchant"], "structures_ang": {"the separate cluster": ["O -0.941 -0.602 2.108", "Si -0.196 0.343 1.020", "O 1.367 0.497 1.417", "F -0.907 1.789 1.046", "O -0.298 -0.211 -0.478", "Si 0.208 -0.415 -2.037", "H -1.900 -0.738 2.070", "H 1.624 0.772 2.311", "H -0.472 0.583 -2.893", "H -0.159 -1.785 -2.459", "H 1.676 -0.231 -2.105"], "the reactants' complex": ["O 0.308 2.211 -0.991", "Si -0.980 1.250 -1.147", "O -0.614 -0.331 -1.252", "F -1.673 1.723 -2.518", "O -2.095 1.418 0.000", "Si -2.570 1.617 1.567", "F 1.010 -2.300 1.855", "F 2.058 1.558 0.861", "O 1.781 -1.102 -2.146", "O 2.644 -0.698 0.425", "O -1.102 -2.127 0.722", "H 0.979 2.014 -0.289", "H 0.251 -0.616 -1.656", "H -2.564 0.298 2.242", "H -3.938 2.180 1.560", "H -1.637 2.540 2.255", "H 0.092 -2.223 1.392", "H 2.323 0.537 0.677", "H 2.196 -0.531 -2.813", "H 1.834 -2.002 -2.507", "H 2.397 -0.888 -0.514", "H 2.084 -1.296 0.974", "H -0.991 -1.460 -0.004", "H -1.791 -1.771 1.308"], "saddle 1": ["O 1.109 2.653 0.086", "Si 0.112 1.547 -0.606", "O 0.654 0.020 -0.892", "F 0.230 2.155 -2.132", "O -1.497 1.707 -0.402", "Si -2.695 1.292 0.653", "F 0.727 -2.978 1.722", "F 0.018 0.800 1.427", "O 1.569 -0.551 -3.342", "O 1.596 -0.660 2.389", "O -0.540 -2.205 -0.115", "H 1.219 2.558 1.044", "H 0.974 -0.167 -1.818", "H -2.711 -0.171 0.894", "H -3.970 1.683 0.005", "H -2.566 2.020 1.936", "H 0.123 -2.648 0.880", "H 0.849 0.045 1.905", "H 1.031 -0.155 -4.047", "H 1.535 -1.505 -3.515", "H 2.471 -0.516 1.986", "H 1.321 -1.603 2.170", "H -0.119 -1.339 -0.401", "H -1.442 -1.981 0.173"], "intermediate 1": ["O -1.121 -0.432 1.108", "Si -0.083 0.853 1.324", "O 0.995 0.153 -0.012", "F 1.202 0.649 2.308", "O -0.207 2.210 0.408", "Si -0.956 3.678 0.506", "F -1.004 -2.352 -2.490", "F -0.992 1.486 2.603", "O 0.001 0.168 -2.402", "O 2.052 -2.286 0.324", "O -0.625 -2.759 -0.170", "H -1.889 -0.439 1.700", "H 1.424 -0.735 0.139", "H -0.662 4.396 -0.755", "H -0.430 4.458 1.652", "H -2.422 3.512 0.651", "H -0.888 -1.926 0.303", "H 0.622 0.164 -0.959", "H 0.349 -2.797 -0.029", "H 0.673 0.305 -3.087", "H 2.761 -2.522 -0.297", "H 2.399 -2.498 1.206", "H -0.360 -0.734 -2.562", "H -0.840 -2.551 -1.470"], "saddle 2": ["O -0.284 -0.909 -0.597", "Si -0.551 0.219 0.647", "O 0.301 1.672 0.664", "F -1.785 0.939 -0.314", "O -1.634 -0.144 1.851", "Si -3.250 0.096 2.063", "F 1.724 -2.069 -0.952", "F 0.718 -0.491 1.505", "O 2.921 1.603 0.479", "O 3.655 -0.627 -0.121", "O -1.677 -0.887 -2.860", "H 0.768 -1.535 -0.769", "H -0.123 2.395 0.178", "H -4.043 -0.598 1.020", "H -3.599 -0.472 3.388", "H -3.590 1.541 2.057", "H -0.843 -0.869 -1.425", "H 4.315 -0.573 -0.834", "H 3.180 2.241 -0.206", "H 3.288 0.443 0.137", "H 2.894 -1.197 -0.463", "H -2.613 -0.664 -2.728", "H -1.689 -1.766 -3.271", "H 1.916 1.653 0.549"], "intermediate 2": ["O 0.032 0.231 2.195", "Si 1.071 0.594 0.902", "O 1.564 -0.635 -0.142", "F 2.420 0.333 1.903", "O 1.526 2.160 0.619", "Si 0.909 3.416 -0.251", "F -0.342 0.778 -0.064", "F -2.076 -0.957 1.995", "O -0.070 -2.088 -1.497", "O -1.712 -3.019 0.224", "O -1.331 -0.059 -2.459", "H 0.481 0.011 3.027", "H 2.396 -1.067 0.104", "H 0.795 3.070 -1.689", "H -0.422 3.823 0.262", "H 1.853 4.549 -0.100", "H -1.026 0.482 -1.701", "H -1.211 -0.445 2.078", "H 0.622 -1.556 -0.962", "H -0.596 -1.371 -2.001", "H -1.859 -2.320 0.899", "H -0.719 -2.497 -0.806", "H -0.938 0.351 -3.246", "H -1.366 -3.783 0.712"], "saddle 3": ["O 1.800 0.020 0.297", "Si 1.069 1.273 -0.461", "O -0.507 1.673 -0.275", "F 1.726 1.701 -1.867", "O 0.214 -0.362 -1.739", "Si 0.416 -0.603 -3.376", "F -1.183 -1.827 -0.351", "F 1.681 2.454 0.474", "O 1.168 -1.020 2.809", "O -1.935 1.309 2.100", "O -1.292 -1.210 1.965", "H 1.715 -0.845 -0.134", "H -1.135 1.196 -0.841", "H -0.352 -1.812 -3.756", "H 1.853 -0.799 -3.674", "H -0.089 0.575 -4.117", "H -0.346 -1.182 2.335", "H -1.466 1.617 1.294", "H 1.247 -0.411 3.560", "H 1.534 -0.534 2.038", "H -2.868 1.536 1.960", "H -1.239 -1.485 0.923", "H -1.627 -0.254 2.025", "H -0.384 -1.006 -1.188"], "the products' complex": ["O 1.226 1.642 1.405", "Si 0.141 0.728 2.308", "O -1.395 0.359 1.751", "F 0.641 0.117 3.741", "O -1.720 -0.489 -0.752", "Si -1.803 -2.111 -1.082", "F 0.717 -0.672 1.530", "F -0.425 2.121 3.104", "O 1.954 -1.411 -0.782", "O 1.786 1.136 -1.075", "O -0.472 1.419 -2.195", "H -0.994 0.707 -1.740", "H -2.082 0.992 2.013", "H -3.196 -2.607 -0.939", "H -1.365 -2.281 -2.486", "H -0.925 -2.883 -0.170", "H 1.197 2.594 1.590", "H 1.946 0.125 -1.056", "H 1.543 -1.362 0.106", "H 2.842 -1.776 -0.639", "H 1.599 1.380 -0.104", "H -0.476 1.189 -3.137", "H 0.891 1.277 -1.584", "H -1.628 -0.192 0.195"], "saddle 4": ["O -1.439 0.124 0.305", "Si -0.024 -0.019 1.181", "O 0.094 -0.848 2.605", "F 1.311 0.635 0.501", "O 0.381 -1.584 0.323", "Si 0.651 -3.105 0.985", "F -0.355 1.465 1.950", "F 0.386 1.093 -2.831", "O -0.178 3.762 0.370", "O 0.745 -1.327 -2.055", "O -1.227 2.155 -1.489", "H -1.672 -0.651 -0.229", "H -0.065 -0.338 3.414", "H 1.835 -3.095 1.869", "H -0.548 -3.575 1.708", "H 0.908 -3.978 -0.184", "H 0.747 4.021 0.236", "H 0.103 -1.874 -2.539", "H -0.148 3.051 1.042", "H -1.479 1.440 -0.849", "H 0.555 -1.458 -0.856", "H 0.601 -0.377 -2.357", "H -0.804 2.851 -0.906", "H -0.376 1.631 -2.193"], "intermediate 3": ["O -0.327 -1.062 -0.478", "Si 0.120 -1.276 1.096", "O -0.847 -0.881 2.379", "F -0.257 -2.913 1.139", "O 0.578 0.562 1.125", "Si -0.227 1.823 1.922", "F 1.104 2.251 -2.398", "F 1.701 -1.571 1.359", "O -0.938 1.226 -1.673", "O 2.521 1.166 -0.370", "O -1.215 -3.139 -1.951", "H -0.723 0.353 -1.232", "H -1.383 -1.600 2.746", "H 0.409 3.048 1.388", "H -1.661 1.794 1.582", "H -0.007 1.729 3.378", "H -1.572 -3.867 -1.417", "H 3.133 1.792 0.048", "H 0.210 1.810 -2.115", "H -1.529 1.017 -2.413", "H 2.136 1.639 -1.143", "H -1.953 -2.870 -2.521", "H -0.659 -1.857 -0.972", "H 1.387 0.823 0.524"], "saddle 5": ["O 1.757 0.654 0.060", "Si 0.660 1.687 -0.602", "O -0.891 1.707 -0.118", "F 0.978 2.142 -2.111", "O 0.073 -0.197 -1.672", "Si 1.077 -1.255 -2.483", "F -2.169 -0.537 -0.616", "F 1.129 3.077 0.125", "O 0.993 -1.636 1.448", "O -1.407 1.252 2.620", "O -1.523 -1.159 1.659", "H 2.436 1.073 0.615", "H -1.496 0.952 -0.335", "H 2.216 -0.461 -2.986", "H 0.326 -1.865 -3.606", "H 1.555 -2.323 -1.574", "H -0.531 -1.411 1.582", "H -1.253 1.665 1.743", "H 1.319 -0.870 0.921", "H 1.202 -2.421 0.917", "H -2.236 1.636 2.947", "H -1.845 -0.954 0.684", "H -1.536 -0.258 2.132", "H -0.836 -0.498 -1.351"], "saddle 6": ["O -2.554 1.422 -0.149", "Si -1.134 1.325 -0.946", "O -0.596 -0.186 -1.379", "F -1.639 1.865 -2.400", "O 0.037 2.389 -0.615", "Si 1.016 2.920 0.609", "F -0.055 -3.263 1.509", "F -0.546 0.530 1.143", "O 2.139 -0.762 -0.898", "O 1.255 -0.956 1.530", "O -1.592 -2.439 -0.140", "H -2.502 1.126 0.774", "H -0.737 -0.403 -2.317", "H 0.221 3.299 1.799", "H 1.704 4.123 0.082", "H 2.029 1.903 0.962", "H -0.722 -2.940 0.786", "H 0.401 -0.260 1.378", "H 2.419 -1.587 -1.324", "H 1.234 -0.587 -1.235", "H 1.725 -0.953 0.629", "H 0.861 -1.861 1.627", "H -1.747 -3.073 -0.859", "H -1.217 -1.630 -0.568"]}, "run_times": ["search by a learned potential (OrbMol-v2) plus a model of solvation (24 atoms): 662 s on 32 vCPUs (AMD EPYC).", "convergence of saddles, with the descents to their ends, by B3LYP-D4 in C-PCM water, in PySCF, 11 runs (24 atoms): 352 to 2,011 s each on 8 vCPUs (AMD EPYC, Intel Xeon).", "relaxation of the lowest candidates by B3LYP-D4 in C-PCM water, in PySCF, 7 runs (24 atoms): 61 to 373 s each on 8 vCPUs (AMD EPYC, Intel Xeon).", "vibrations by B3LYP-D4 in C-PCM water, in PySCF, 12 runs (24 atoms): 499 to 709 s each on 16 vCPUs (AMD EPYC, Intel Xeon).", "def2-TZVPD single points in PySCF, in four functionals in SMD water, and in ωB97M-V also in C-PCM and a vacuum, 21 runs (2 to 24 atoms): 11 to 970 s each on 4 vCPUs (AMD EPYC, Intel Xeon).", "search by a learned potential (OrbMol-v2) plus a model of solvation, 3 runs (11 to 13 atoms): 97 to 165 s each on 16 vCPUs (AMD EPYC).", "relaxation of the lowest candidates by B3LYP-D4 in C-PCM water, in PySCF, 6 runs (2 to 13 atoms): 12 to 236 s each on 4 vCPUs (AMD EPYC).", "vibrations by B3LYP-D4 in C-PCM water, in PySCF, 6 runs (2 to 13 atoms): 7 to 245 s each on 4 vCPUs (AMD EPYC).", "search by a learned potential (OrbMol-v2) plus a model of solvation, 3 runs (2 to 7 atoms): 11 to 118 s each on 4 vCPUs (AMD EPYC)."]}